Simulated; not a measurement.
{"formula": "Cu2Ag3Au3", "space_group": "Immm", "property": "optical response and colour of a metal", "method": {"name": "r²SCAN", "program": "dft", "known_error": "In our tests on 21 metals, its reflectance near 633 nm missed the measured one by 4 percentage points in the median, but by 19 to 28 in copper, TiN and AuAl₂, and in an earlier test by 38 in VN."}, "notes": ["The spectrum is that of independent particles, without local fields or spin–orbit coupling. The free electrons' damping isn't calculated, but taken as 0.1 eV. The transitions between bands are smeared by 0.1 eV, and their lifetimes, which would smooth peaks and dips, are left out.", "A reflectance is a flat surface's at normal incidence, and the colour is that of its mirror reflection in daylight. They and ε are means over polarisations. The film is free-standing and has that mean ε, and the sunlight is AM1.5G. The sphere is far smaller than the wavelength, and a value for a range is a mean over photon energy.", "r²SCAN puts the filled d bands of Cu, Ag and Au too high, so any transitions from them begin too low, in a true metal by some tenths of an eV.", "The lowest plasmon is taken as the first energy at which ε₁ rises through zero with an ε₂ under 2, or under 5 if that zero is sharp."], "values": {"unscreened_plasma_energy_of_free_electrons_eV": 8.02, "least_unscreened_plasma_energy_over_polarisations_eV": 7.73, "polarisation_of_plasmon_and_onset": "none, as they are those of the mean ε", "lowest_plasmon_eV": null, "interband_onset_eV": null, "reflectance_percent": {"450 nm": 53, "550 nm": 70, "633 nm": 86, "650 nm": 89}, "permittivity_at_633_nm": {"ε1": -12, "ε2": 3.7}, "interband_ε2": {"0.5 eV": 64, "0.75 eV": 30, "1 eV": 12, "1.25 eV": 5.6, "1.5 eV": 3.1, "2 eV": 3.2, "3 eV": 5.4, "5 eV": 4.4}, "plasmonic_quality_−ε1/ε2_at_633_nm": 3.4, "colour_CIELAB": {"L*": 88, "a*": 4, "b*": 16, "C*": 17}, "sunlight_absorbed_by_an_opaque_piece_percent": 18, "daylight_through_a_10_nm_film_percent": 51, "width_of_hyperbolic_range_eV": 0.0, "absorption_of_a_small_sphere_in_water_um2_per_um3": {"400 to 700 nm": 34, "700 to 1350 nm": 0.91}, "mean_interband_ε2_from_800_to_2500_nm": 19}, "structure": {"cell": {"a": 4.112, "b": 4.081, "c": 15.181}, "sites": [["Cu", "4i", 0, 0, 0.2502], ["Ag", "2a", 0, 0, 0], ["Ag", "4j", 0.5, 0, 0.3648], ["Au", "2c", 0.5, 0.5, 0], ["Au", "4j", 0.5, 0, 0.1385]], "relaxed_in": "r²SCAN", "starting_structure": "a calculated one from the Alexandria database"}, "ground_state": {"method": "r²SCAN", "program": "dft", "energy_above_hull_meV_per_atom": 27, "magnetic_order": "none"}, "notes_on_the_results": {"notes": ["The free electrons' plasma energy is 8.02 eV (7.7 along a, 8.2 along b and 8.1 along c). The mean ε₁ first rises through zero at 6.67 eV, but with an ε₂ of 3.2 that is too damped to count as a plasmon. With such a loss a zero counts only if its width is under a fifth of its energy, and this one's width is more than that energy. The mean ε has no plasmon up to 24 eV.", "Up to 8 eV, the mean ε₂ of the transitions between bands has a local peak of 6.7 at 3.8 eV. It is already over 1 at 0.3 eV, the lowest energy that is looked at, so no onset is given.", "The absorption of a small sphere of it in water has no strong, clear peak between 0.5 and 5 eV, but rises to 90 μm² per μm³ by 5 eV. The sphere's plasmon needs ε₁ near −3.5 and a small ε₂.", "From 6.52 eV to 6.79 eV, ε₁ is negative for one polarisation and positive for another. But to count as hyperbolic it has to be larger in size than ε₂ in both, and no such range is 0.05 eV wide. Within that stretch it comes nearest at 6.68 eV, where ε is 0.08 + 3.2i along a, 0.01 + 3.2i along b and −0.07 + 3.1i along c."]}, "run_times": {"this_property": ["r²SCAN single point with independent-particle optics (8 atoms, 512 k-points, 119 bands, k·p interpolation between the k-points): 1.9 min on 4 vCPUs (AMD EPYC)."]}}